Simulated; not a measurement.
{"formula": "Rh6CuGa5", "space_group": "Cmmm", "property": "electric field gradients and quadrupole couplings", "method": {"name": "r²SCAN", "program": "dft", "known_error": "In our tests on 74 crystals, 83 quadrupole couplings of various elements lay typically 10% from the measured ones, and within 25% four times in five, though small ones can be far off."}, "notes": ["The gradients are for atoms at rest. Vzz is the tensor's principal value of largest size. A coupling is the size of eQVzz/h, for the isotope's tabulated quadrupole moment Q (Stone, IAEA, INDC(NDS)-0833, 2021). A site's number counts its element's sites in the structure's order."], "caution": "Some of these results are doubtful; see the notes after them.", "values": {"sites": {"Rh1": {"Vzz_1e21_V_per_m2": 3.01, "asymmetry": 0.39}, "Rh2": {"Vzz_1e21_V_per_m2": -2.06, "asymmetry": 0.29}, "Cu": {"Vzz_1e21_V_per_m2": -0.2, "asymmetry": 0.81, "Vzz_axis": "along a", "isotope": "63Cu", "quadrupole_coupling_size_MHz": 1.08, "highest_NQR_line_MHz": 0.599}, "Ga1": {"Vzz_1e21_V_per_m2": 2.75, "asymmetry": 0.42, "isotope": "69Ga", "quadrupole_coupling_size_MHz": 11.4, "highest_NQR_line_MHz": 5.85}, "Ga2": {"Vzz_1e21_V_per_m2": 1.0, "asymmetry": 0.36, "isotope": "69Ga", "quadrupole_coupling_size_MHz": 4.12, "highest_NQR_line_MHz": 2.1}, "Ga3": {"Vzz_1e21_V_per_m2": -0.83, "asymmetry": 0.94, "isotope": "69Ga", "quadrupole_coupling_size_MHz": 3.42, "highest_NQR_line_MHz": 1.95}}}, "structure": {"cell": {"a": 4.221, "b": 12.68, "c": 5.982}, "sites": [["Rh", "4k", 0, 0, 0.2564], ["Rh", "8n", 0, 0.331, 0.2499], ["Cu", "2b", 0.5, 0, 0], ["Ga", "2c", 0.5, 0, 0.5], ["Ga", "4i", 0, 0.1605, 0], ["Ga", "4j", 0, 0.1672, 0.5]], "relaxed_in": "r²SCAN", "starting_structure": "a calculated one from the Alexandria database"}, "ground_state": {"method": "r²SCAN", "program": "dft", "energy_above_hull_meV_per_atom": 0, "magnetic_order": "none"}, "notes_on_the_results": {"notes": ["At Cu, a coarser mesh of k-points changes the gradient by 18%.", "By Löwdin's projections, Cu's d orbitals hold 9.74 electrons, and dxy + dx²−y² − (dxz + dyz)/2 − dz² is 0.00, with z along the axis of Vzz. These counts move charge from anions to cations, so they compare only between sites with like neighbours, and to about 0.03 electron. A positive imbalance makes Vzz more positive, but uneven p orbitals, which aren't counted, often outweigh it.", "At Rh1, Rh2, Ga1, Ga2 and Ga3, a coarser mesh of k-points may change the gradient by up to a quarter, or by 0.04 × 10²¹ V/m² where it is small.", "Where the asymmetry is near 1, Vzz's sign and axis say little."]}, "run_times": {"this_property": ["r²SCAN single point with electric field gradients (12 atoms, 1,152 k-points): 20 s on 16 vCPUs (AMD EPYC).", "r²SCAN single point with electric field gradients (12 atoms, 540 k-points): 42 s on 4 vCPUs (AMD EPYC).", "r²SCAN single point (12 atoms, 540 k-points): 62 s on 4 vCPUs (AMD EPYC).", "Together these used 12 vCPU-minutes."]}}